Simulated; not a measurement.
{"formula": "La15FeGe9", "space_group": "P6_3mc", "property": "magnetic ground state among collinear orders", "method": {"name": "r²SCAN", "program": "dft", "known_error": "On metals of V to Ni other than oxides and halides in our tests, it told rightly whether a magnet has a net moment or is an antiferromagnet in 82 of 96, made strong magnets' net moments 14% too large on average, and gave moments to 13 of 22 that have no magnetic order. Its competing phases and elements may have used any of our builds. Put on one zero, their energies agreed within 0.13 meV per atom in nine of ten, but about one magnetic run in fifty ended in another state."}, "notes": ["The moments are spins alone, and a site's is that within a sphere whose radius is about 0.4 of its atom's shortest bond.", "A label such as La3 counts that element's sites, in the structure's order.", "The polarisation is averaged over about 0.1 eV.", "r²SCAN puts the magnetic metals Cr, Fe and Co too low in energy beside many of their compounds, so one that has been made can seem unstable, most of all where that element is among its competing phases."], "caution": "Some of these results are doubtful; see the notes after them.", "structure": {"cell": {"a": 15.388, "c": 7.276}, "sites": [["La", "6c", 0.0818, 0.9182, 0], ["La", "6c", 0.2537, 0.7463, 0.3962], ["La", "6c", 0.4142, 0.5858, 0.9543], ["La", "12d", 0.0221, 0.3454, 0.6992], ["Fe", "2b", "1/3", "2/3", 0.2649], ["Ge", "6c", 0.1322, 0.8678, 0.4242], ["Ge", "6c", 0.198, 0.802, -0.0089], ["Ge", "6c", 0.4698, 0.5302, 0.4437]], "relaxed_in": "r²SCAN", "starting_structure": "a calculated one from the Materials Project"}, "values": {"magnetic_order": "ferromagnetic", "kind_of_order_is_decided_in_this_method": true, "net_moment_μB_per_formula_unit": 1.3, "magnetisation_T": 0.02, "site_moments_μB": {"La3": 0.06, "Fe": 0.06}, "spin_polarisation_at_fermi_level_percent": 11, "list_of_orders": [{"order": "parallel spins", "energy_meV_per_magnetic_atom": 0}, {"order": "no moments", "energy_meV_per_magnetic_atom": 21}]}, "ground_state": {"method": "r²SCAN", "program": "dft", "energy_above_hull_meV_per_atom": 92}, "notes_on_the_results": {"notes": ["By their coarse meshes of k-points, the list's energies can be several meV off.", "The crystal's relaxation moved far from the starting structure.", "DFT often gives a metal weak moments that the real one lacks, so this one's may not be real.", "This is the lowest state found from six collinear starts. The list's distances and energies, per magnetic atom, are from rougher runs with fewer k-points, on the structure relaxed from parallel spins. With the two compared states relaxed and with the full k-points, the best other state lies 17.7 meV per magnetic atom higher. Most of the moment lies outside the spheres of the atoms that count as magnetic, so these energies aren't couplings between those atoms' spins. The atoms that count as magnetic here are 1/5 of the La and all of the Fe."]}}